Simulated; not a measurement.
{"formula": "Cu2CdO3", "space_group": "Pmmn", "property": "relaxed structure and formation energy", "method": {"name": "r²SCAN+U (U = 3 eV on Cu)", "program": "dft", "known_error": "On oxides, oxysalts and halides of mono- and divalent Cu in our tests, each left out of the fit of its elements' energies, it missed measured formation enthalpies by 0.02 eV per atom on average. Its competing phases and elements may have used any of our builds. Put on one zero, their energies agreed within 0.13 meV per atom in nine of ten, but about one magnetic run in fifty ended in another state."}, "notes": ["The hull is built from a list of measured and predicted phases of these elements, in the same method. Most of those were relaxed by a learned potential and then loosely by DFT, which in a few left the potential's cell as it was.", "The energies of the metals with a U, and of O₂, F₂ and Cl₂, each have a shift that is fitted to measured formation enthalpies.", "A label such as O1 counts that element's sites, in the structure's order.", "The formation energy is relative to Cu's fitted energy, hcp Cd and O₂'s fitted energy.", "Our list of phases has no other structure of this formula, so none was compared.", "Its gap is called direct or indirect in the zone of the magnetic cell, which is twice as large as the crystal's primitive cell and folds its bands.", "In our tests on ten oxides and oxychlorides of divalent Cu, the gap in r²SCAN with a U missed measured ones by 0.4 eV on average, and was from 1.0 too narrow to 0.4 too wide.", "r²SCAN+U can choose the wrong magnetic order, or give one to a crystal that really has none."], "caution": "Some of these results are doubtful; see the notes after them.", "values": {"formation_energy_eV_per_atom": -0.948, "energy_above_hull_meV_per_atom": 37, "band_gap_eV": 1.61, "gap_is_direct": false, "least_direct_gap_eV": 1.9, "density_g_per_cm3": 6.8, "volume_Å3_per_atom": 11.71, "magnetic_order": "antiferromagnetic", "kind_of_order_is_decided_in_this_method": true, "net_moment_μB_per_formula_unit": 0.0, "dimensions_of_bonding": 3, "is_polar": false, "nearest_neighbours_Å": {"Cu–O": 1.92, "Cd–O": 2.18}, "neighbours": {"Cu": "4 O (2 at 1.92 and 2 at 2.00 Å) [CuO₄ square]", "Cd": "6 O (2 at 2.18, 2 at 2.30 and 2 at 2.60 Å)", "O1": "2 Cu at 1.92 Å (119° apart) and 2 Cd at 2.18 Å", "O2": "3 Cu (1 at 1.92 and 2 at 2.00 Å) and 2 Cd at 2.30 and 2.60 Å"}, "shortest_distances_of_other_pairs_Å": {"Cu–Cu": 2.85, "Cu–Cd": 3.11, "Cd–Cd": 3.54}, "lowest_mixture_of_other_formulas": [{"formula": "CuO", "space_group": "C2/c", "share_of_atoms": 0.667, "formation_energy_eV_per_atom": -0.813, "structure_is_from": "the Materials Project"}, {"formula": "CdO", "space_group": "Fm-3m", "share_of_atoms": 0.333, "formation_energy_eV_per_atom": -1.331, "structure_is_from": "the Materials Project"}], "energy_above_that_mixture_meV_per_atom": 37}, "structure": {"origin_choice": 2, "cell": {"a": 3.993, "b": 9.938, "c": 3.541}, "sites": [["Cu", "4e", 0.25, 0.5836, 0.1644], ["Cd", "2a", 0.25, 0.25, 0.3185], ["O", "2b", 0.25, 0.75, 0.4375], ["O", "4e", 0.25, 0.0801, 0.8759]], "relaxed_in": "r²SCAN+U (U = 3 eV on Cu)", "before_relaxation": {"source": "a calculated one from the Materials Project", "space_group": "Pmmn", "origin_choice": 2, "cell": {"a": 4.002, "b": 9.889, "c": 3.68}, "sites": [["Cu", "4e", 0.25, 0.5849, 0.1679], ["Cd", "2a", 0.25, 0.25, 0.3036], ["O", "2b", 0.25, 0.75, 0.4394], ["O", "4e", 0.25, 0.0766, 0.8763]]}}, "notes_on_the_results": {"notes": ["DFT reaches this structure both by itself and after a learned potential has taken the relaxation's first steps. No distortion of lower symmetry was looked for, except any that an order of spins or orbitals brings, so the crystal may be unstable against one.", "Through its 4 O, Cu shares edges with 2 Cu and 2 Cd, and corners with 3 Cu (Cu–O–Cu 119 to 172°) and 4 Cd. Through its 6 O, Cd shares edges with 4 Cu and 2 Cd, and corners with 8 Cu and 2 Cd (Cd–O–Cd 133°).", "Occupations of the d shells' natural orbitals, out of 1 for each spin, with U = 3 eV on Cu: Cu, majority 1.00 × 3, 0.98 × 2 and minority 1.00 × 3, 0.97, 0.41.", "The electrons with a U may settle in several states, and this is the lowest that a search found in this cell."]}, "run_times": {"relaxation_and_ground_state": ["r²SCAN+U single point, 21 runs: from 8 s (12 atoms, 80 k-points, light settings) to 50 s (12 atoms, 288 k-points, spin-polarised) on 4 vCPUs (Intel Xeon), summing to 8.4 min.", "r²SCAN+U single point, 12 runs (24 atoms, spin-polarised): from 6 s (40 k-points, light settings) to 32 s (144 k-points) on 16 vCPUs (Intel Xeon), summing to 3.1 min.", "r²SCAN+U search for the lowest filling of the orbitals, 3 runs (spin-polarised, light settings): from 32 s (24 atoms, 8 k-points) to 3.0 min (12 atoms, 18 k-points) on 4 vCPUs (Intel Xeon), summing to 6.4 min.", "r²SCAN+U relaxation, 4 runs (spin-polarised): from 28 s (12 atoms, 120 k-points, 9 steps) to 39 s (24 atoms, 48 k-points, 7 steps) on 16 vCPUs (Intel Xeon), summing to 2.3 min.", "r²SCAN+U relaxation (12 atoms, 60 k-points, spin-polarised, 5 steps): 28 s on 4 vCPUs (Intel Xeon).", "r²SCAN+U single point with band energies, 2 runs (24 atoms, 144 k-points, spin-polarised): 67 s (bands at 42 k-points) and 69 s (bands at 89 k-points) on 16 vCPUs (Intel Xeon).", "Together these used 3.1 vCPU-hours."]}}